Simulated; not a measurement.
{"guest": "O", "face": "NiSi(111)", "about": "O in place of Si, from the face inwards. That bears on whether it gathers at the face of a growing film of NiSi, or is buried in it. The face was cut from the crystal with a = 5.16, b = 3.36, c = 5.60 Å, with Ni and Si outermost.", "method": "Plane-wave PAW DFT in VASP 6.6.1, with its usual datasets at 450 eV. rev-vdW-DF2 made the structures, from the proposals of the learned potential PET-MAD. RPBE, BEEF-vdW and r²SCAN+rVV10 are single points on those, with all lengths scaled to each one's own lattice. The face is an ideal one, in a small cell with no other defect, and energies are electronic unless they say otherwise. The slab is Ni36Si40, 10.7 Å thick with its lowest 26 atoms held, in a cell of 0.77 nm² by 24.3 Å. Its k-mesh is 2×3 shifted for structures and 4×5 shifted for energies, which are extrapolated from a Gaussian smearing of 0.2 eV, and have a dipole correction. The slab's runs have no spin, and each state was tested for a magnet from one start in rev-vdW-DF2. As the clean slab relaxed, an atom moved by 0.33 Å from the ideal cut. Against rev-vdW-DF2's, lengths are +1.0% in RPBE, +0.5% in BEEF-vdW, -0.8% in r²SCAN+rVV10. The guest is counted from H2O less H2, in the gas, and the atom that it replaces from solid Si, which needn't be in equilibrium with this compound.", "search": "One Si atom was replaced in each of 4 of its planes. At each site, PET-MAD relaxed 32 starts up to 1.5 Å off the site, and DFT the lowest one or two that stayed within 2.4 Å of it and left the other atoms on theirs. Any structure in which whole planes of the film had slid was set aside, even if lower, since these values are for the unfaulted film. The guest may be lower between the atoms, on top of the face, or where a neighbour has filled the site, none of which is sought here, and nor is any barrier.", "known_errors": ["Our check against measurements, mostly quoted ones, had only lone atoms in pure metals, with no halogen and only two on a lattice site. It added the interstitials' zero-point energies. For the deepest H's energy against the enthalpy of solution in the bulk, in 14 cases (H), rev-vdW-DF2 was off by a mean 0.11 eV (24% of their mean size), and by 21% in the changes between them, which met our mark. The first figure is 42% in RPBE, 52% in BEEF-vdW and 23% in r²SCAN+rVV10. For the face's state against the deepest, beside the enthalpy of segregation, in 15 cases (C, S, Si and H), rev-vdW-DF2 was off by a mean 0.29 eV (23% of their mean size), and by 56% in the changes between them, which missed our mark. The first figure is 25% in RPBE, 25% in BEEF-vdW and 30% in r²SCAN+rVV10. Those on a lattice site were off by 0.70 eV (50%) and 0.75 eV (79%), against measurements that we had marked beforehand as weak.", "In random samples, the differences between a case's states and tops moved by a mean 0.01 eV (1% of their mean size) and at most 0.10 eV, in 174 cases, with two more k-points each way in rev-vdW-DF2. Lone atoms' formation energies then moved by a mean 0.01 eV (1% of their mean size) and at most 0.14 eV, in 171 cases. The Bader charges' grid wasn't tested.", "Our DFT code, a second code with its own datasets, differed on the energies between states and tops by a mean 0.02 eV (1% of their mean size) and at most 0.14 eV, in 122 cases, and in r²SCAN+rVV10 by a mean 0.02 eV (1% of their mean size) and at most 0.15 eV, in 122 cases. It didn't repeat the formation energies.", "On lattice sites, a larger slab moved those differences in rev-vdW-DF2 by a mean 0.11 eV (13% of their mean size) and at most 0.53 eV, in 18 cases, and the formation energies by a mean 0.09 eV (5% of their mean size) and at most 0.59 eV, in 20 cases.", "Between the atoms, a larger slab moved those differences in rev-vdW-DF2 by a mean 0.08 eV (4% of their mean size) and at most 0.37 eV, in 9 cases, and the formation energies by a mean 0.05 eV (4% of their mean size) and at most 0.20 eV, in 9 cases.", "With three times the starts, on the same potential, 1 of 119 states and 1 of 15 tops were new or over 0.05 eV lower."], "sites": [{"site_under_the_outermost_atoms_Å": 0.0, "the_guest_lies": "beside or over the vacancy, rather than in it", "formation_energy_eV": {"rev-vdW-DF2": 0.42, "RPBE": 0.5, "BEEF-vdW": 0.23, "r²SCAN+rVV10": 0.37, "range": "0.27 eV, 71% of their mean size", "signs": "agree"}, "energy_over_that_at_4.9_Å_eV": {"rev-vdW-DF2": -2.56, "RPBE": -2.66, "BEEF-vdW": -2.61, "r²SCAN+rVV10": -2.69, "range": "0.13 eV, 5% of their mean size", "signs": "agree"}, "in_rev-vdW-DF2": {"move_off_the_site_Å": 2.26, "height_over_the_clean_face's_outermost_atoms_Å": 0.57, "nearest_neighbours_Å": {"Si": [1.62], "Ni": [1.86]}, "bader_charge_e": -1.3, "largest_move_of_a_film_atom_Å": 0.62, "it_and_its_neighbours_Å": "O 0.00 0.00 0.57; Si 0.55 -1.16 -0.41; Ni -0.77 1.53 -0.16"}}, {"site_under_the_outermost_atoms_Å": 0.3, "the_guest_lies": "beside or over the vacancy, rather than in it", "formation_energy_eV": {"rev-vdW-DF2": 0.37, "RPBE": 0.45, "BEEF-vdW": 0.14, "r²SCAN+rVV10": 0.31, "range": "0.31 eV, 98% of their mean size", "signs": "agree"}, "energy_over_that_at_4.9_Å_eV": {"rev-vdW-DF2": -2.62, "RPBE": -2.71, "BEEF-vdW": -2.7, "r²SCAN+rVV10": -2.76, "range": "0.14 eV, 5% of their mean size", "signs": "agree"}, "in_rev-vdW-DF2": {"move_off_the_site_Å": 2.34, "height_over_the_clean_face's_outermost_atoms_Å": 0.48, "nearest_neighbours_Å": {"Si": [1.72, 1.73]}, "bader_charge_e": -1.53, "largest_move_of_a_film_atom_Å": 0.31, "it_and_its_neighbours_Å": "O 0.00 0.00 0.48; Si -0.43 -1.46 -0.32; Si -0.21 1.43 -0.48"}}, {"site_under_the_outermost_atoms_Å": 2.5, "the_guest_lies": "beside or over the vacancy, rather than in it", "formation_energy_eV": {"rev-vdW-DF2": 2.89, "RPBE": 3.14, "BEEF-vdW": 2.82, "r²SCAN+rVV10": 2.98, "range": "0.32 eV, 11% of their mean size", "signs": "agree"}, "energy_over_that_at_4.9_Å_eV": {"rev-vdW-DF2": -0.09, "RPBE": -0.02, "BEEF-vdW": -0.02, "r²SCAN+rVV10": -0.09, "range": "0.07 eV, of values near zero", "signs": "too near zero to tell"}, "in_rev-vdW-DF2": {"move_off_the_site_Å": 1.14, "height_over_the_clean_face's_outermost_atoms_Å": -2.14, "nearest_neighbours_Å": {"Si": [1.82, 1.82], "Ni": [1.99, 2.01]}, "bader_charge_e": -1.46, "largest_move_of_a_film_atom_Å": 0.56, "it_and_its_neighbours_Å": "O 0.00 0.00 -2.14; Si 0.54 -1.03 -0.75; Si -1.34 -0.87 -3.01; Ni 1.07 -1.23 -3.28; Ni -0.37 1.33 -0.69"}}, {"site_under_the_outermost_atoms_Å": 4.9, "the_guest_lies": "beside or over the vacancy, rather than in it", "formation_energy_eV": {"rev-vdW-DF2": 2.98, "RPBE": 3.16, "BEEF-vdW": 2.84, "r²SCAN+rVV10": 3.06, "range": "0.32 eV, 11% of their mean size", "signs": "agree"}, "in_rev-vdW-DF2": {"move_off_the_site_Å": 0.96, "height_over_the_clean_face's_outermost_atoms_Å": -4.8, "nearest_neighbours_Å": {"Si": [1.82, 1.82], "Ni": [1.99]}, "bader_charge_e": -1.42, "largest_move_of_a_film_atom_Å": 0.42, "it_and_its_neighbours_Å": "O 0.00 0.00 -4.80; Si 0.59 -0.88 -3.32; Si -1.27 -1.01 -5.62; Ni 1.10 -1.44 -5.60"}}], "doubts": ["Some of these results are doubtful; see the notes after them."], "notes_on_the_results": {"doubts": ["The state at 2.5 Å has a whole plane of the film shifted sideways by 0.4 Å, so its energy may depend on the slab's size.", "The state at 2.5 Å isn't the lowest that was found. A structure with the guest over 2.4 Å from the site lies 1.63 eV lower, in rev-vdW-DF2 on the structures' mesh, and such structures weren't sought for themselves.", "The state at 4.9 Å has a whole plane of the film shifted sideways by 0.3 Å, so its energy may depend on the slab's size."]}, "run_times": ["rev-vdW-DF2 single points on a crystal at several volumes in VASP, 2 runs (2 to 8 atoms): 395 to 1,259 s each on 16 vCPUs (AMD EPYC).", "RPBE single points on a crystal at several volumes in VASP, 2 runs (2 to 8 atoms): 23 to 200 s each on 16 vCPUs (AMD EPYC).", "BEEF-vdW single points on a crystal at several volumes in VASP, 2 runs (2 to 8 atoms): 395 to 592 s each on 16 vCPUs (AMD EPYC).", "r²SCAN+rVV10 single points on a crystal at several volumes in VASP, 2 runs (2 to 8 atoms): 367 to 719 s each on 16 vCPUs (AMD EPYC).", "a search with the learned potential PET-MAD, 5 runs (76 atoms): 60 to 122 s each on 16 vCPUs (AMD EPYC).", "rev-vdW-DF2 relaxation of a slab in VASP, with the learned potential PET-MAD choosing the steps, 10 runs (76 atoms): 443 to 892 s each on 16 vCPUs (AMD EPYC, Intel Xeon).", "rev-vdW-DF2 single point on a slab in VASP, with Bader's charges by critic2, 6 runs (76 atoms): 784 to 1,209 s each on 16 vCPUs (AMD EPYC).", "RPBE, BEEF-vdW and r²SCAN+rVV10 single points on a slab in VASP, 5 runs (76 atoms): 2,844 to 4,293 s each on 16 vCPUs (AMD EPYC, Intel Xeon).", "rev-vdW-DF2 test for spin in VASP, 5 runs (76 atoms): 2,016 to 5,952 s each on 16 vCPUs (AMD EPYC).", "rev-vdW-DF2 relaxation of a molecule, and its single points in four functionals, in VASP, 2 runs (2 to 3 atoms): 132 to 209 s each on 16 vCPUs (AMD EPYC)."]}